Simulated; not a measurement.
{"formula": "Zr6Fe5Co", "space_group": "Immm", "property": "plasma frequency and Fermi velocity", "method": {"name": "r²SCAN", "program": "The DFT code and BoltzTraP2 26.3.1", "known_error": "In our tests on 28 metals, its plasma frequencies missed the measured ones by 13% in the median and were mostly too high, most of all in the magnets Fe and FeSn, at 1.7 and 2.6 times the measured."}, "notes": ["BoltzTraP2 interpolated the bands from 1694 irreducible k-points. The sums over the Fermi surface are at 300 K, without spin–orbit coupling. The plasma frequency is Drude's, unscreened. All electrons are taken to have one mean free path λ, which isn't calculated. Correlations that make electrons heavier are left out.", "These are the figures of the magnetic order that is given, and can change much with that order.", "The remaining notes are on the crystal's structure and ground state.", "r²SCAN puts the magnetic metals Cr, Fe and Co too low in energy beside many of their compounds, so one that has been made can seem unstable, most of all where that element is among its competing phases.", "r²SCAN can give a metal moments that are too large, or that the real one lacks, and can choose the wrong order."], "structure": {"cell": {"a": 4.534, "b": 6.293, "c": 13.611}, "sites": [["Zr", "4g", 0, 0.2481, 0], ["Zr", "8l", 0, 0.2509, 0.3325], ["Fe", "2b", 0, 0.5, 0.5], ["Fe", "4i", 0, 0, 0.1661], ["Fe", "4j", 0.5, 0, 0.3337], ["Co", "2c", 0.5, 0.5, 0]], "relaxed_in": "r²SCAN", "starting_structure": "a calculated one from the Alexandria database"}, "values": {"plasma_frequency_eV": 3.4, "rms_fermi_velocity_1e5_m_per_s": 3.99, "resistivity_times_mean_free_path_1e-16_ohm_m2": 18.2, "lowest_plasma_frequency_eV": 3.34, "highest_plasma_frequency_eV": 3.46, "resistivity_times_mean_free_path_along_best_axis_1e-16_ohm_m2": 17.0, "resistivity_times_mean_free_path_along_worst_axis_1e-16_ohm_m2": 19.1}, "ground_state": {"method": "r²SCAN", "program": "dft", "energy_above_hull_meV_per_atom": 97, "magnetic_order": "antiferromagnetic"}, "notes_on_the_results": {"notes": ["The plasma frequency is 3.46 eV along a, 3.40 along b and 3.34 along c, with a root mean square of 3.40. On their own k-mesh, these sums have 0.45 states per eV and atom at the Fermi level.", "The resistivity times λ is 17.0 × 10⁻¹⁶ Ω m² along a, 18.6 along c and 19.1 along b, with a harmonic mean of 18.2."]}, "run_times": {"this_property": ["r²SCAN single point with band energies, 21 runs (24 atoms, 240 k-points, spin-polarised): from 98 s (bands at 48 k-points) to 4.9 min (bands at 242 k-points) on 16 vCPUs, summing to 70 min.", "BoltzTraP2, band interpolation and Boltzmann transport, 5 runs (24 atoms): from 3 s (30 bands, 48 irreducible k-points) to 19 s (30 bands, 1,694 irreducible k-points) on 4 vCPUs (AMD EPYC), summing to 35 s.", "Together these used 19 vCPU-hours."]}}